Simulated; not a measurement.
{"formula": "AuIrSe4", "space_group": "P2/m", "property": "band gap", "method": {"name": "HSE06, without phonons or spin–orbit coupling, but for the values that name the coupling", "program": "dft", "known_error": "In our tests on nine compounds of Pd, Pt or Ir without moments, none an oxide, fluoride or chloride, HSE06 missed the measured gap by 0.3 eV on average, either way."}, "notes": ["In our tests on eight semiconductors of Ru or Ir, HSE06's gaps were 0.3 eV wider than measured on average, and r²SCAN's were the nearer in six.", "HSE06's band edges were sought on its k-mesh, at points where the ground state's bands lie at or near their edges, and where its own levels pointed to a narrower gap. So a place that symmetry doesn't fix is usually taken from those bands, and is only rough.", "The change that spin–orbit coupling makes to the gap is from HSE06 made self-consistent with it.", "Coordinates of k are in the reciprocal axes of the conventional cell."], "structure": {"cell": {"a": 4.908, "b": 3.737, "c": 7.24, "beta": 91.61}, "sites": [["Au", "1a", 0, 0, 0], ["Ir", "1f", 0, 0.5, 0.5], ["Se", "2m", 0.2975, 0, 0.3967], ["Se", "2n", 0.208, 0.5, 0.8182]], "relaxed_in": "r²SCAN", "starting_structure": "a calculated one from the Alexandria database"}, "values": {"band_gap_eV": 0.66, "gap_type": "indirect", "valence_top_at": "zone-boundary point k = (0.5, 0, −0.5)", "conduction_bottom_at": "near k = (0.49, 0.27, −0.01)", "least_direct_gap_eV": 1.3, "least_direct_gap_at": "near k = (0.31, 0.21, −0.32)", "band_gap_with_spin_orbit_eV": 0.67, "least_direct_gap_with_spin_orbit_eV": 1.31}, "ground_state": {"method": "r²SCAN", "program": "dft", "energy_above_hull_meV_per_atom": 0, "band_gap_eV": 0.3, "band_gap_with_spin_orbit_eV": 0.31, "magnetic_order": "none"}, "run_times": {"this_property": ["HSE06 single point with band energies, 3 runs (6 atoms): from 7 s (32 k-points, bands at 2 k-points) to 19 s (120 k-points, bands at 9 k-points) on 16 vCPUs (AMD EPYC), summing to 44 s.", "HSE06 single point (6 atoms, 120 k-points): 15 s on 16 vCPUs (AMD EPYC).", "HSE06+SOC single point with band energies (6 atoms, 32 k-points, bands at 2 k-points): 44 s on 16 vCPUs (AMD EPYC).", "Together these used 27 vCPU-minutes."]}}